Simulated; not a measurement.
{"series": "Rh(C2H4)2(Cp)* + O* → Rh(cyclo[CCHCHCHCH])(C2H4)2* + OH* (Cp is cyclopentadienyl, C5H5) on Rh(111)", "what_changes": "the layer that covers the face", "about": "These values are gathered from the members' own records, and the series may have further members that aren't given here. A pair of members is compared in the methods that have both. The methods disagree on it if two put it in opposite orders, each by more than any stated margin, and it's otherwise too close to tell if one is within that margin. Signs are counted likewise. A percentage is null where the mean size is within the margin. Agreement between methods doesn't show that they're right.", "quantities": [{"quantity": "the top above the reactants, in eV", "methods_and_checks": ["Plane-wave PAW DFT. rev-vdW-DF2 made the structures and vibrations, from starts that learned potentials proposed, and r²SCAN+rVV10, optB88-vdW and RPBE are single points on those structures. optB88-vdW is close kin to rev-vdW-DF2, so their agreement shows little. RPBE has no dispersion, so it binds large fragments too weakly, to the slab and to each other. A star marks what is adsorbed. Energies are electronic, with no zero-point energy unless they say so. PET-MAD ran with D3 dispersion. A covered cell keeps its whole layer, and no barrier to getting through that is counted. Against 15 barriers of small molecules on Ru, Rh, Ir and NiAl, derived from measurements (three are those of functionals that match molecular beams, one of them RPBE), the mean absolute error was 0.41 eV (46% of the mean size) in rev-vdW-DF2, 0.50 (55%) in r²SCAN+rVV10, 0.35 (39%) in optB88-vdW and 0.16 (18%) in RPBE. On average rev-vdW-DF2 put the 7 from the gas 0.56 eV (77%) too low, the 5 splittings on the surface 0.29 eV (31%) too low and the 3 recombinations 0.28 eV (22%) too high. In rev-vdW-DF2, 29 differences between them of over 0.2 eV (0.87 on average) were 58% off, and 86% had the right sign. So rev-vdW-DF2 missed our pass mark (0.2 eV and 25%, with differences under 50% off and 85% right in sign). RPBE met it. Trends between faces are barely tested. No measured case had a halogen, a precursor or a large ligand, or was on Mo or a silicide. That check is of clean faces. Among spectators only two values were checked, water's binding among O on Ru and CO's barrier to burning among O on Rh (with 0.44 of a layer, against the measured 0.5), and the mean absolute error was 0.18 eV (20% of the mean size) in rev-vdW-DF2, 0.33 (37%) in r²SCAN+rVV10, 0.18 (21%) in optB88-vdW and 0.27 (30%) in RPBE. These are too few for a pass."], "members": [{"member": "none", "rev-vdW-DF2": 1.17, "r²SCAN+rVV10": 1.24, "optB88-vdW": 1.2, "RPBE": 1.25}, {"member": "O*, 8 in the cell, or 5.1 a nm²", "rev-vdW-DF2": 1.03, "r²SCAN+rVV10": 1.11, "optB88-vdW": 1.05, "RPBE": 1.17}, {"member": "O*, 16 in the cell, or 10.2 a nm²", "note": "Its own record lists doubts.", "optB88-vdW": 1.26, "RPBE": 1.2}]}]}